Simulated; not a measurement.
{"formula": "ErAcPdSe3", "space_group": "P2_1/m", "property": "refractive index and optical absorption", "method": {"name": "r²SCAN+rVV10 by independent particles, moved to HSE06's gap, without excitons, local fields, phonons or spin–orbit coupling", "program": "our DFT code", "known_error": "We have no test with 4f electrons held in the core, and in our tests on 54 other crystals with direct gaps over 1.2 eV, it missed the refractive index measured below the gap by 3% on average."}, "notes": ["The 4f electrons of Er are held in the core, so every transition from or to them is missing, and the real crystal can absorb light below these onsets.", "The onsets share the error of HSE06's gap. In our tests on nine compounds of Pd, Pt or Ir without moments, none an oxide, fluoride or chloride, HSE06 missed the measured gap by 0.3 eV on average, either way.", "Coordinates of k are in the reciprocal axes of the conventional cell.", "The remaining notes are on the crystal's structure and ground state.", "Er is calculated as trivalent, with its 4f electrons held in the core, so their moment and levels are left out. Its PAW file is pslibrary's, regenerated with an added f projector that was set by agreement with VASP.", "The ground state's values with spin–orbit coupling are our DFT code's without it, plus the changes that VASP finds in r²SCAN, since our DFT code can't add it with our PAW files that hold 4f electrons in the core."], "caution": "Some of these results are doubtful; see the notes after them.", "values": {"refractive_index_at_long_wavelengths": 2.99, "electronic_permittivity": 8.94, "refractive_index_at_589_nm": 3.29, "refractive_index_at_589_nm_by_polarisation": {"at 42° from a": 3.12, "along b": 3.37, "at 26° from c": 3.4}, "birefringence_at_long_wavelengths": 0.066, "birefringence_at_589_nm": 0.279, "abbe_number": null, "onset_of_direct_absorption_at_1_per_μm_eV": 1.38, "onset_above_band_gap_eV": 0.68, "onset_of_direct_absorption_at_10_per_μm_eV": 2.52, "direct_absorption_at_589_nm_per_μm": 6.7, "efficiency_of_an_ideal_solar_cell_0.5_μm_thick_by_direct_absorption_percent": 15.4}, "structure": {"cell": {"a": 7.779, "b": 4.101, "c": 9.607, "beta": 105.9}, "sites": [["Er", "2e", 0.197, 0.25, 0.1701], ["Pd", "2e", 0.5862, 0.25, 0.6016], ["Ac", "2e", 0.7324, 0.25, 0.2918], ["Se", "2e", 0.0688, 0.25, 0.8601], ["Se", "2e", 0.2116, 0.25, 0.4594], ["Se", "2e", 0.5672, 0.25, 0.8622]], "relaxed_in": "r²SCAN+rVV10", "starting_structure": "a calculated one from the Alexandria database"}, "ground_state": {"method": "r²SCAN+rVV10", "program": "our DFT code", "energy_above_hull_meV_per_atom": 32, "magnetic_order_without_4f_moments": "none"}, "notes_on_the_results": {"notes": ["Every transition is moved up by 0.38 eV, which makes the least direct gap 0.81 eV, as in HSE06. The band gap in HSE06 is 0.70 eV, and without phonons nothing is absorbed between the two.", "The transition across r²SCAN+rVV10's least direct gap, at a point near k = (0.02, 0, 0.25), is weak: its Kane energy 2|p|²/m is 0.03 eV, as a mean over polarisations. The first transition at that point whose mean Kane energy is 1 eV or more lies 2.41 eV higher.", "Direct absorption that is under 1 per μm, but can still matter in a thick piece, begins at the least direct gap of 0.81 eV.", "Some polarisation reaches 1 per μm at 1.27 eV, and at 1.69 eV all of them do, a spread of 0.42 eV. The first polarisation lies at 45° from c and the last along b, 90° apart.", "Up to 8 eV, the mean ε₂, smoothed by 0.1 eV, has peaks of 8.6 at 4.0 eV and 9.9 at 6.2 eV.", "Light of 589 nm lies above the direct gap, so the index there is the real part of a complex one, which we haven't tested and which can change fast with the wavelength. The mean index rises by 0.2229 from 656 to 486 nm, for an Abbe number of 10.3, which doesn't count, since the crystal absorbs at or near those wavelengths.", "Sunlight (AM1.5G) offers 60.5 mA/cm² above the band gap of 0.70 eV, of which a film 500 nm thick on a mirror, with no reflection at its front, absorbs 40.1 by direct transitions. With only the radiative loss of a perfect absorber with that gap, a film's efficiency would be 15.4%.", "The remaining notes are on the crystal's structure and ground state.", "In r²SCAN+rVV10, a gap as narrow as this crystal's is often half the real one, or less."]}, "run_times": {"this_property": ["Our DFT code, HSE06 single point with band energies (12 atoms, 48 k-points, bands at 3 k-points): 8.1 min on 32 vCPUs (Intel Xeon).", "Our DFT code, HSE06 single point (12 atoms, 48 k-points): 1.9 min on 16 vCPUs (AMD EPYC).", "Our DFT code, r²SCAN+rVV10 single point with independent-particle optics, 2 runs (12 atoms, 120 k-points): 41 s (1 k-point for the optics, 60 empty bands) and 4.5 min (99 empty bands, k·p interpolation between the k-points) on 16 vCPUs.", "Together these used 6.2 vCPU-hours."]}}